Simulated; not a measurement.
{"formula": "Rb2AgPbF6", "space_group": "Fm-3m", "property": "plasma frequency and Fermi velocity", "method": {"name": "r²SCAN", "program": "The DFT code and BoltzTraP2 26.3.1", "known_error": "In our tests on 28 metals, its plasma frequencies missed the measured ones by 13% in the median and were mostly too high, most of all in the magnets Fe and FeSn, at 1.7 and 2.6 times the measured."}, "notes": ["BoltzTraP2 interpolated the bands from 47 irreducible k-points. The sums over the Fermi surface are at 300 K, without spin–orbit coupling. The plasma frequency is Drude's, unscreened. All electrons are taken to have one mean free path λ, which isn't calculated. Correlations that make electrons heavier are left out."], "caution": "The crystal's structure or ground state is in some doubt; see the notes after the results.", "structure": {"cell": {"a": 9.11}, "sites": [["Rb", "8c", 0.25, 0.25, 0.25], ["Ag", "4a", 0, 0, 0], ["Pb", "4b", 0.5, 0.5, 0.5], ["F", "24e", 0.2489, 0, 0]], "relaxed_in": "r²SCAN", "starting_structure": "a calculated one from the Open Quantum Materials Database"}, "values": {"plasma_frequency_eV": 2.33, "rms_fermi_velocity_1e5_m_per_s": 5.13, "resistivity_times_mean_free_path_1e-16_ohm_m2": 46.3}, "ground_state": {"method": "r²SCAN", "program": "dft", "energy_above_hull_meV_per_atom": 31, "magnetic_order": "none"}, "notes_on_the_results": {"notes": ["On their own k-mesh, these sums have 0.15 states per eV and atom at the Fermi level.", "The remaining notes are on the crystal's structure and ground state.", "In our runs, under 1% of the halogen-rich crystals that began from a measured structure were metals without moments. So the real crystal may distort, split its valences or take moments, and have a gap, though HSE06 seldom opened one in such a metal's own structure."]}, "run_times": {"this_property": ["r²SCAN single point with band energies, 2 runs (10 atoms, 6×6×6 k-mesh): 7 s (bands at 20 k-points) and 8 s (bands at 47 k-points) on 4 vCPUs (AMD EPYC).", "r²SCAN single point with band energies (10 atoms, 6×6×6 k-mesh, bands at 320 k-points): 15 s on 16 vCPUs (Intel Xeon).", "BoltzTraP2, band interpolation and Boltzmann transport, 2 runs (10 atoms, 1 band): 3 s (20 irreducible k-points) and 3 s (47 irreducible k-points) on 4 vCPUs (AMD EPYC).", "Together these used 5.4 vCPU-minutes."]}}